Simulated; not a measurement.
{"formula": "Y6Ru5Cu", "space_group": "Immm", "property": "optical response and colour of a metal", "method": {"name": "r²SCAN", "program": "dft", "known_error": "In our tests on 21 metals, its reflectance near 633 nm missed the measured one by 4 percentage points in the median, but by 19 to 28 in copper, TiN and AuAl₂, and in an earlier test by 38 in VN."}, "notes": ["The spectrum is that of independent particles, without local fields or spin–orbit coupling. The free electrons' damping isn't calculated, but taken as 0.1 eV. The transitions between bands are smeared by 0.1 eV, and their lifetimes, which would smooth peaks and dips, are left out.", "A reflectance is a flat surface's at normal incidence, and the colour is that of its mirror reflection in daylight. They and ε are means over polarisations. The film is free-standing and has that mean ε, and the sunlight is AM1.5G. The sphere is far smaller than the wavelength, and a value for a range is a mean over photon energy. The dip is the lowest clear local minimum from 390 to 750 nm, and its place is only rough.", "The lowest plasmon is taken as the first energy at which ε₁ rises through zero with an ε₂ under 2, or under 5 if that zero is sharp. The strongest peak of energy loss can lie far higher. Over 8 eV ε₁ often grazes zero, so the plasmon can be many eV wide, and another zero could have counted. Its energy hasn't been tested against measurement."], "structure": {"cell": {"a": 4.821, "b": 6.818, "c": 14.387}, "sites": [["Y", "4g", 0, 0.2446, 0], ["Y", "8l", 0, 0.2532, 0.3312], ["Ru", "2b", 0, 0.5, 0.5], ["Ru", "4i", 0, 0, 0.1656], ["Ru", "4j", 0.5, 0, 0.3344], ["Cu", "2c", 0.5, 0.5, 0]], "relaxed_in": "r²SCAN", "starting_structure": "a guess, made by putting other elements into a known structure and scaling its cell"}, "values": {"unscreened_plasma_energy_of_free_electrons_eV": 4.87, "polarisation_of_plasmon_and_onset": "none, as they are those of the mean ε", "lowest_plasmon_eV": 11.47, "interband_onset_eV": null, "reflectance_percent": {"450 nm": 39, "550 nm": 46, "633 nm": 54, "650 nm": 56}, "permittivity_at_633_nm": {"ε1": -4.2, "ε2": 13}, "dip_in_reflectance": {"wavelength_nm": 410, "reflectance_percent": 37}, "interband_ε2": {"0.5 eV": 57, "0.75 eV": 40, "1 eV": 31, "1.25 eV": 23, "1.5 eV": 19, "2 eV": 12, "3 eV": 9.9, "5 eV": 9.3}, "plasmonic_quality_−ε1/ε2_at_633_nm": 0.33, "colour_CIELAB": {"L*": 74, "a*": 3, "b*": 8, "C*": 9}, "sunlight_absorbed_by_an_opaque_piece_percent": 41, "daylight_through_a_10_nm_film_percent": 36, "width_of_hyperbolic_range_eV": 0.0, "absorption_of_a_small_sphere_in_water_um2_per_um3": {"400 to 700 nm": 20, "700 to 1350 nm": 6.0}, "mean_interband_ε2_from_800_to_2500_nm": 32}, "ground_state": {"method": "r²SCAN", "program": "dft", "energy_above_hull_meV_per_atom": 14, "magnetic_order": "none"}, "notes_on_the_results": {"notes": ["The free electrons' plasma energy is 4.87 eV (4.9 along a, 4.8 along b and 4.8 along c). The mean ε₁ first rises through zero at 2.41 eV, but with an ε₂ of 11 that is too damped to count as a plasmon. The lowest zero that is sharp, or has little loss, is the plasmon at 11.47 eV.", "Up to 8 eV, the mean ε₂ of the transitions between bands has a local peak of 15 at 3.9 eV. It is already over 1 at 0.3 eV, the lowest energy that is looked at, so no onset is given. A clear window, in which it stays under 1 just above the plasmon, is looked for only where the plasmon lies under 5 eV.", "At 633 nm, depending on the polarisation, it reflects 52% along a, 57% along b and 53% along c, a contrast of 5 points.", "The absorption of a small sphere of it in water has no strong, clear peak between 0.5 and 5 eV, but rises to 57 μm² per μm³ by 5 eV. The sphere's plasmon needs ε₁ near −3.5 and a small ε₂.", "From 2.37 eV to 2.54 eV, ε₁ is negative for one polarisation and positive for another, and that is the widest of several such stretches. But to count as hyperbolic it has to be larger in size than ε₂ in both, and no such range is 0.05 eV wide. Within that stretch it comes nearest at 2.43 eV, where ε is 0.53 + 10i along a, −0.51 + 11i along b and 0.28 + 11i along c."]}, "run_times": {"this_property": ["r²SCAN single point with independent-particle optics (12 atoms, 243 k-points, 209 bands, k·p interpolation between the k-points): 4.6 min on 4 vCPUs (Intel Xeon)."]}}